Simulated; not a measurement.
{"formula": "CuMg4O5", "space_group": "I4/mmm", "property": "surface energy and work function", "of": {"face": "(0 0 1)", "terminations": ["CuO, with MgO at 2.07 Å beneath it as cut", "MgO, with MgO at 2.11 Å, MgO at 4.20 Å and MgO at 6.31 Å beneath it as cut"]}, "method": {"name": "r²SCAN on a slab", "program": "dft", "known_error": "In our r²SCAN tests on four faces of Fe and Ni, work functions were 0.25 to 1.0 eV too low, and Fe's mean surface energy matched measurement; other magnets' are untested."}, "notes": ["The slab was started in the crystal's magnetic order, and no other was tried at the face.", "The surface stress is rough: in our test on one face of a metal, it went from 0.8 to 1.9 N/m with the mesh and the thickness.", "The moments are sizes, for each element's outermost atoms, however deep those lie. Each is within a sphere whose radius is about 0.4 of its atom's shortest bond, so a change in that bond at the face changes the value by that alone.", "The cut breaks 11.2 Cu–O (2.08 Å) and 11.2 Mg–O (2.05 Å) bonds per nm², for the two new faces together.", "The slab's two sides differ, so its energy and stress are their means, and any pair of numbers is in the order of the terminations.", "The slab is bare and stoichiometric. A learned potential (PET-OMat) chose its cut and starting positions, from which r²SCAN relaxed it, with its middle held. A reconstruction may have been missed, and no other thickness was tried.", "The remaining notes are on the crystal's structure and ground state.", "Without a U, r²SCAN can turn an insulating oxide or halide with moments into a metal.", "r²SCAN can give a metal moments that are too large, or that the real one lacks, and can choose the wrong order."], "caution": "The crystal's structure or ground state is in some doubt; see the notes after the results.", "values": {"mean_surface_energy_J_per_m2": 1.04, "work_function_eV": [5.31, 4.5], "mean_tensile_surface_stress_averaged_over_directions_N_per_m": 5.8, "outer_atoms_move_out_from_slab_middle_A": [{"Cu": 0.09, "O": 0.07}, {"O": 0.03, "Mg": -0.04}], "moment_within_spheres_of_topmost_atoms_μB": [{"Cu": 0.52}, {"Cu": 0.52}], "their_moment_within_spheres_in_the_crystal_μB": [{"Cu": 0.65}, {"Cu": 0.65}]}, "structure": {"cell": {"a": 2.984, "c": 20.876}, "sites": [["Cu", "2a", 0, 0, 0], ["Mg", "4e", 0, 0, 0.1999], ["Mg", "4e", 0, 0, 0.4019], ["O", "2b", 0, 0, 0.5], ["O", "4e", 0, 0, 0.0997], ["O", "4e", 0, 0, 0.3004]], "relaxed_in": "r²SCAN", "starting_structure": "a calculated one from the Materials Project", "slab": {"atoms": 10, "thickness_A": 10.4, "surface_cell": {"a": 2.98, "b": 2.98, "gamma": 90.0}}}, "ground_state": {"method": "r²SCAN", "program": "dft", "energy_above_hull_meV_per_atom": 38, "magnetic_order": "ferromagnetic", "kind_of_order_is_decided_in_this_method": false}, "notes_on_the_results": {"notes": ["Another cut of this face gives 1.05 J/m², as the mean of its two sides.", "The remaining notes are on the crystal's structure and ground state.", "Learned potentials relaxed some other structures of this formula and put them higher, and DFT didn't calculate them, so one may still be lower.", "The magnetic order is undecided, since the lowest states are too close to rank with confidence.", "The Cu ions lie on a symmetry axis and, by a rough count from the net moment, may have their d level partly filled, and no run started from a Jahn–Teller distortion that alternates from ion to ion. So r²SCAN could have missed a gap that needs such a distortion, or an order of the orbitals or charges."]}, "run_times": {"this_property": ["The learned potential PET-OMat, first guess at the structure, which DFT may not use (10 atoms): 12 s on 4 vCPUs (AMD EPYC).", "The learned potential PET-OMat, screening and relaxations of candidate slabs, 3 runs (at most 96 atoms): from 41 s (1 face) to 2.9 min (14 faces) on 16 vCPUs (AMD EPYC), summing to 4.8 min.", "r²SCAN relaxation in a fixed cell, 2 runs (10 atoms, 169 k-points, spin-polarised, cell with vacuum, 4 steps): 19 to 44 s each on 4 vCPUs (Intel Xeon).", "r²SCAN single point, 2 runs (10 atoms, 361 k-points, spin-polarised, cell with vacuum): 22 to 39 s each on 4 vCPUs (AMD EPYC).", "r²SCAN single point, 5 runs (spin-polarised): from 58 s (10 atoms, 2,508 k-points) to 3.8 min (80 atoms, 57 k-points, cell with vacuum) on 16 vCPUs (AMD EPYC), summing to 11 min.", "r²SCAN single point, 2 runs (10 atoms, spin-polarised): 3.0 min (2,527 k-points) and 3.7 min (2,418 k-points) on 4 vCPUs.", "r²SCAN relaxation in a fixed cell, 4 runs (spin-polarised, cell with vacuum): from 12 s (10 atoms, 169 k-points, 4 steps) to 2.9 min (80 atoms, 26 k-points, 7 steps) on 16 vCPUs (AMD EPYC), summing to 7.0 min.", "Together these used 6.8 vCPU-hours.", "These runs were for 5 cuts of its faces together."]}}